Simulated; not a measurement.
{"formula": "MnPtHfO6", "space_group": "P4_2nm", "property": "dielectric response", "method": {"name": "r²SCAN+U (U = 1.7 eV on Mn) finite displacements for the vibrations and the Born charges, by forces and Berry phases, and HSE06 perturbation theory for the electronic permittivity, at 0 K, in its magnetic order and averaged over that order's domains", "program": "dft", "known_error": "In our tests of this method on magnetic insulators in which HSE06 gave a value, most of them with a U, the electronic permittivity was typically 5% from the measured one (12 crystals, whose mean errors reached 10%), and the static one typically 7% (15, many measured at room temperature, whose mean errors reached 21%)."}, "notes": ["Perturbation theory here doesn't take r²SCAN with spin, so the electronic permittivity is HSE06's, on the same structure.", "The indices and the reflectance, at normal incidence, hold well below the gap and above the vibrations, and the polarisability is by Clausius and Mossotti's relation. A single permittivity is a mean over directions, and the single index and the reflectance follow from the mean electronic permittivity. The principal indices are listed lowest first, and the birefringence is their spread.", "Tensors have x along a and y in the plane of a and b, and a Born tensor is that of the atom at its site's listed position, with a row for each direction of the field. An element's sites are numbered in the structure's order.", "The listed frequencies are harmonic, at Γ and transverse, with each degenerate set given once. Stability away from Γ wasn't calculated.", "The static permittivity is for a cell that keeps its shape, so it leaves out any part from a piezoelectric strain.", "The values leave out spin–orbit coupling.", "The remaining notes are on the crystal's structure and ground state.", "In our tests on oxides, the gap in r²SCAN with a U missed measured ones by 0.5 eV on average, and was about as often too wide as too narrow.", "r²SCAN+U can choose the wrong magnetic order, or give one to a crystal that really has none."], "caution": "Some of these results are doubtful; see the notes after them.", "values": {"static_permittivity": 16.8, "electronic_permittivity": 6.56, "ionic_permittivity": 10.3, "refractive_index": 2.56, "principal_refractive_indices": [2.5, 2.5, 2.681], "birefringence": 0.18, "reflectance_below_the_gap": 0.192, "electronic_polarisability_Å3_per_formula_unit": 15.3, "static_permittivity_tensor": [[16.8, 0, 0], [0, 16.8, 0], [0, 0, 16.8]], "electronic_permittivity_tensor": [[6.25, 0, 0], [0, 6.25, 0], [0, 0, 7.19]], "born_charges_e": [{"site": "Mn", "mean": 4.75, "tensor": [[4.61, -1.1, 0], [-1.1, 4.61, 0], [0, 0, 5.03]]}, {"site": "Pt", "mean": 2.91, "tensor": [[2.66, -1.13, 0], [-1.13, 2.66, 0], [0, 0, 3.41]]}, {"site": "Hf", "mean": 6.2, "tensor": [[5.87, -0.77, 0], [-0.77, 5.87, 0], [0, 0, 6.87]]}, {"site": "O1", "mean": -2.29, "tensor": [[-2.02, -1.19, 0.02], [-1.19, -2.02, 0.02], [-0.19, -0.19, -2.81]]}, {"site": "O2", "mean": -2.4, "tensor": [[-2.33, -1.41, 0.21], [-1.41, -2.33, 0.21], [0.07, 0.07, -2.53]]}, {"site": "O3", "mean": -2.25, "tensor": [[-2.22, -1.38, 0.08], [-1.38, -2.22, 0.08], [-0.18, -0.18, -2.32]]}], "infrared_active_frequencies_cm-1": [85, 139, 155, 196, 232, 274, 296, 313, 343, 346, 452, 501, 507, 529, 537, 573, 586, 628, 644, 670, 732, 781], "permittivity_that_each_adds": [0.42, 0.25, 2.43, 1.29, 0.21, 0.2, 0.04, 0.0, 0.04, 1.13, 0.22, 0.02, 1.83, 0.02, 0.02, 1.4, 0.01, 0.04, 0.67, 0.01, 0.01, 0.0], "other_optical_frequencies_cm-1": [101, 146, 186, 193, 263, 317, 320, 351, 366, 519, 583, 646, 683, 735, 790], "highest_polar_longitudinal_frequency_cm-1": 781}, "structure": {"cell": {"a": 4.623, "c": 9.202}, "sites": [["Mn", "2a", 0, 0, 0], ["Pt", "2a", 0, 0, 0.3369], ["Hf", "2a", 0, 0, 0.6658], ["O", "4c", 0.1834, 0.1834, 0.1615], ["O", "4c", 0.1935, 0.1935, 0.8425], ["O", "4c", 0.208, 0.208, 0.5011]], "relaxed_in": "r²SCAN+U (U = 1.7 eV on Mn)", "starting_structure": "a calculated one from the Alexandria database"}, "ground_state": {"method": "r²SCAN+U", "program": "dft", "energy_above_hull_meV_per_atom": 67, "magnetic_order": "antiferromagnetic"}, "notes_on_the_results": {"notes": ["Of the 10.3 that the ions add to the mean permittivity, 2.43 comes from the vibration at 155 cm⁻¹ (kinetic energy 57% Hf, 25% Pt and 15% O), 1.83 from that at 507 cm⁻¹ (68% O and 25% Mn) and 1.40 from that at 573 cm⁻¹ (91% O). The lowest vibration that adds 0.1 or more is at 85 cm⁻¹ (84% Hf), and adds 0.42. The polar vibrations' mean frequency, weighted by what each adds and taken over inverse squares, is 208 cm⁻¹.", "The lowest optical vibration's kinetic energy is 84% Hf, and the highest one's 98% O.", "Where the gap without exact exchange is narrow or closed, as it is here, HSE06's electronic permittivity can be far off.", "For comparison, the crystal was relaxed again and calculated wholly in PBEsol, with a U of 3.9 eV on Mn. Its volume there is 0.3% smaller. Its gap on the k-mesh is then 0.42 eV. That gives a mean electronic permittivity of 9.23 and a static one of 19.2, with the lowest vibration at 81 cm⁻¹. That relaxation, and any run in PBEsol with phonons or Berry phases, count in this record's times, but not in its values."]}, "run_times": {"this_property": ["r²SCAN+U finite-difference Γ-point phonons with their ground state (36 atoms, 72 k-points, spin-polarised): 70 min on 16 vCPUs (Intel Xeon).", "r²SCAN+U single point with Berry-phase polarisation, 55 runs (36 atoms, 128 k-points, spin-polarised): 2.2 to 9.6 min each on 16 vCPUs (Intel Xeon), summing to 3.5 h.", "HSE06 single point (36 atoms, 24 k-points, spin-polarised): 2.9 min on 16 vCPUs (Intel Xeon).", "HSE06 DFPT permittivity and Born charges with their ground state (36 atoms, 24 k-points, further k-points of its own for the field's response, spin-polarised): 75 min on 32 vCPUs (Intel Xeon).", "PBEsol+U single point (36 atoms, 24 k-points, spin-polarised): 53 s on 4 vCPUs (Intel Xeon).", "PBEsol+U single point, 2 runs (36 atoms, 96 k-points, spin-polarised): 69 to 89 s each on 16 vCPUs (Intel Xeon).", "PBEsol+U relaxation (36 atoms, 60 k-points, spin-polarised, 6 steps): 89 s on 16 vCPUs (Intel Xeon).", "PBEsol+U single point with band energies, 3 runs (36 atoms, 96 k-points, spin-polarised): from 85 s (bands at 15 k-points) to 7.0 min (bands at 86 k-points) on 16 vCPUs (Intel Xeon), summing to 10 min.", "PBEsol+U DFPT Γ-point phonons, permittivity and Born charges with their ground state (36 atoms, 96 k-points, further k-points of its own for the field's response, spin-polarised): 48 min on 16 vCPUs (Intel Xeon).", "Together these used 133 vCPU-hours."]}}